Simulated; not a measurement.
{"formula": "RbCaNbS4", "space_group": "P2_1/m", "property": "effective masses", "method": {"name": "r²SCAN+rVV10 without spin–orbit coupling or phonons, as the bare bands' conductivity masses, averaged over each edge's carriers at 300 K", "program": "The DFT code and BoltzTraP2 26.3.1", "known_error": "In our tests against HSE06 with spin–orbit coupling, r²SCAN's mean masses were 8% off for the electrons of 12 semiconductors and 13% off for the holes of nine, which were mostly too light."}, "notes": ["A carrier's mass is the harmonic mean over directions.", "The distance to the next band is the least at one k-point, among the states within 0.1 eV of the edge.", "Coordinates of k are in the reciprocal axes of the conventional cell.", "The remaining notes are on the crystal's structure and ground state.", "The gap in r²SCAN+rVV10 is typically 20 to 30% too narrow, by our tests."], "values": {"electron_mass_mₑ": 1.4, "electron_masses_by_direction_mₑ": {"along b": 0.73, "at 9° from [10−1]": 2.1, "at 8° from [101]": 4.0}, "electron_density_of_states_mass_mₑ": 1.8, "effective_density_of_conduction_states_at_300_K_per_cm3": 6.3e+19, "conduction_bottom_at": "Γ", "distance_to_the_next_conduction_band_eV": 0.22, "hole_mass_mₑ": 1.5, "hole_masses_by_direction_mₑ": {"along b": 0.6, "at 3° from a": 5.1, "at 3° from the normal to the ab plane": 12}, "hole_density_of_states_mass_mₑ": 3.4, "effective_density_of_valence_states_at_300_K_per_cm3": 1.6e+20, "valence_top_at": "near k = (0.41, 0, 0.13)", "distance_to_the_next_valence_band_eV": 0.07}, "structure": {"cell": {"a": 6.73, "b": 6.843, "c": 8.955, "beta": 108.02}, "sites": [["Rb", "2e", 0.2375, 0.25, 0.4393], ["Ca", "2e", 0.2763, 0.25, 0.9501], ["Nb", "2e", 0.7237, 0.25, 0.8265], ["S", "2e", 0.9235, 0.25, 0.6632], ["S", "2e", 0.9321, 0.25, 0.0772], ["S", "4f", 0.5022, 0.0073, 0.2129]], "relaxed_in": "r²SCAN+rVV10", "starting_structure": "a calculated one from the Alexandria database"}, "ground_state": {"method": "r²SCAN+rVV10", "program": "dft", "energy_above_hull_meV_per_atom": 41, "magnetic_order": "none"}, "run_times": {"this_property": ["r²SCAN+rVV10 single point with band energies, 5 runs (14 atoms, 24 k-points): from 8 s (bands at 48 k-points) to 31 s (bands at 320 k-points) on 16 vCPUs, summing to 1.7 min.", "r²SCAN+rVV10 single point with band energies (14 atoms, 24 k-points, bands at 1 k-point): 10 s on 4 vCPUs (Intel Xeon).", "BoltzTraP2, band interpolation and Boltzmann transport (14 atoms, 7 bands, 470 irreducible k-points): 5 s on 4 vCPUs (Intel Xeon).", "Together these used 28 vCPU-minutes."]}}